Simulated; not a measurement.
{"formula": "CaAl2As2", "space_group": "R-3m", "property": "elastic stiffness", "method": {"name": "r²SCAN, from the stresses under strains of about 1% with the atoms relaxed, at 0 K", "program": "dft", "known_error": "In our tests of r²SCAN on semiconductors and insulators without moments, the bulk modulus was typically 6% from the measured one (167 crystals), and the shear modulus 4%, mostly too high (57). The strained cells have tetrahedra with Blöchl's correction."}, "notes": ["The constants are the independent ones, in Voigt's notation, with x along a and y in the plane of a and b.", "The first three moduli are a polycrystal's, as Hill's means of Reuss's and Voigt's bounds, and they give the sound speeds and the Debye temperature. The hydrostatic bulk modulus is a single crystal's, in the limit of zero pressure. The minimum conductivity is Cahill's estimate of what vibrations alone would carry in the same solid fully disordered, at high temperature, and isn't the crystal's.", "An elastically stable crystal can still have unstable vibrations."], "caution": "The crystal's structure or ground state is in some doubt; see the notes after the results.", "values": {"bulk_modulus_GPa": 63.9, "shear_modulus_GPa": 44.2, "young_modulus_GPa": 108, "poisson_ratio": 0.22, "elastically_stable": true, "elastic_constants_GPa": {"C11": 133, "C12": 29.8, "C13": 33.1, "C33": 117, "C44": 41.6, "C14": 14.4}, "density_g_per_cm3": 3.48, "hydrostatic_bulk_modulus_GPa": 63.9, "bulk_modulus_bounds_GPa": [63.9, 64.0], "shear_modulus_bounds_GPa": [42.2, 46.2], "universal_anisotropy_index": 0.48, "bulk_over_shear_modulus": 1.45, "young_moduli_along_x_y_z_GPa": [114, 114, 104], "linear_compressibilities_along_x_y_z_per_TPa": [4.97, 4.97, 5.73], "longitudinal_sound_speed_km_per_s": 5.94, "transverse_sound_speed_km_per_s": 3.56, "mean_sound_speed_km_per_s": 3.94, "debye_temperature_K": 411, "minimum_lattice_thermal_conductivity_W_per_m_K": 0.89}, "structure": {"cell": {"a": 3.976, "c": 25.49}, "sites": [["Ca", "3a", 0, 0, 0], ["Al", "6c", 0, 0, 0.4497], ["As", "6c", 0, 0, 0.2577]], "relaxed_in": "r²SCAN", "starting_structure": "a calculated one, made by putting other elements into a structure from the Materials Project or the Crystallography Open Database and relaxing it with the learned potential PET-OMat"}, "ground_state": {"method": "r²SCAN", "program": "dft", "energy_above_hull_meV_per_atom": 34, "magnetic_order": "none"}, "notes_on_the_results": {"notes": ["The remaining notes are on the crystal's structure and ground state.", "In r²SCAN, a gap as narrow as this crystal's is often half the real one, or less."]}, "run_times": {"this_property": ["r²SCAN relaxation in a fixed cell for the elastic constants, 4 runs (5 atoms, 17×17×17 k-mesh): from 36 s (3 steps) to 49 s (4 steps) on 16 vCPUs (AMD EPYC), summing to 2.7 min."]}}